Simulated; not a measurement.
{"formula": "CsMnCl3·2H2O", "space_group": "Pcca", "property": "magnetic ground state among collinear orders", "method": {"name": "r²SCAN+U (U = 1.7 eV on Mn)", "program": "dft", "known_error": "On oxides and halides with a U in our tests, it told rightly whether a magnet has a net moment or is an antiferromagnet in 158 of 184, missed measured ordered moments by 0.3 μB on average, and gave an order to 10 of 11 that really have none. Its competing phases and elements may have used one too. Put on one zero, their energies agreed within 0.13 meV per atom in nine of ten, but about one magnetic run in fifty ended in another state."}, "notes": ["The moments are spins alone, and a site's is that within a sphere whose radius is about 0.4 of its atom's shortest bond.", "In our tests on five chlorides and bromides, the gap in r²SCAN with a U was up to 1.5 eV too narrow."], "caution": "Some of these results are doubtful; see the notes after them.", "structure": {"cell": {"a": 9.053, "b": 7.314, "c": 11.481}, "sites": [["Cs", "4d", 0.25, 0, 0.1482], ["Mn", "4c", 0, 0.4711, 0.25], ["O", "8f", 0.0705, 0.312, 0.87], ["H", "8f", 0.0227, 0.3069, 0.9462], ["H", "8f", 0.1766, 0.3016, 0.8847], ["Cl", "4e", 0.25, 0.5, 0.1499], ["Cl", "8f", 0.0896, 0.2268, 0.3915]], "relaxed_in": "r²SCAN+U (U = 1.7 eV on Mn)", "starting_structure": "a measured one from the Crystallography Open Database"}, "values": {"magnetic_order": "antiferromagnetic", "kind_of_order_is_decided_in_this_method": true, "net_moment_μB_per_formula_unit": 0.0, "site_moments_μB": {"Mn": [4.28, -4.28]}, "list_of_orders": [{"order": "spins opposed in all of the Mn–Mn pairs at 4.55 Å, all at 5.76 Å and 1/3 at 7.31 Å", "energy_meV_per_magnetic_atom": -8.7}, {"order": "the ground state's order (spins opposed in all of the Mn–Mn pairs at 4.55 Å, all at 5.76 Å and none at 7.31 Å)", "energy_meV_per_magnetic_atom": -8.7}, {"order": "spins opposed in all of the Mn–Mn pairs at 4.55 Å, half at 5.76 Å and 2/3 at 7.31 Å", "energy_meV_per_magnetic_atom": -8.7}, {"order": "spins opposed in all of the Mn–Mn pairs at 4.55 Å, half at 5.76 Å and 1/3 at 7.31 Å", "energy_meV_per_magnetic_atom": -8.6}, {"order": "parallel spins", "energy_meV_per_magnetic_atom": 0}]}, "ground_state": {"method": "r²SCAN+U", "program": "dft", "energy_above_hull_meV_per_atom": 0}, "notes_on_the_results": {"notes": ["By their coarse meshes of k-points, the list's energies can be several meV off.", "Spins are opposed in all of the Mn–Mn pairs at 4.55 Å and in all at 5.76 Å. The spins form alternating (101) layers, 3.6 Å apart.", "This is the lowest state found from 18 collinear starts. The list's distances and energies, per Mn, are from rougher runs with fewer k-points, on the structure relaxed from parallel spins. With the full k-points, and relaxed only where that promised a gain, this state lies 8.7 meV per Mn below parallel spins. Relaxing this order promised next to no gain, so its structure is the one to which the parallel start relaxed. The list leaves out further states, from −8.6 up."]}}